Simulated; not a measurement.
{"formula": "Ag5CuCl8", "space_group": "I-4", "property": "electric field gradients and quadrupole couplings", "method": {"name": "r²SCAN+U+rVV10 (U = 3 eV on Cu)", "program": "dft", "known_error": "In our tests on 74 crystals, none a known magnet or with a U, 83 quadrupole couplings lay typically 10% from the measured ones, but small ones can be far off, and in four salts with nearly degenerate d orbitals Fe's Mössbauer splittings were mostly 1.6 to 3 times too large."}, "notes": ["The gradients are for atoms at rest. Vzz is the tensor's principal value of largest size. A coupling is the size of eQVzz/h, for the isotope's tabulated quadrupole moment Q (Stone, IAEA, INDC(NDS)-0833, 2021). A site's number counts its element's sites in the structure's order.", "The gradients are those of the magnetic state, whose order, uneven filling of the orbitals or slight distortion can give a site a gradient or an asymmetry that the structure's symmetry forbids. Where it makes a site's atoms differ, the largest is given. An NQR line leaves out the hyperfine field of that order, which would split it.", "The remaining notes are on the crystal's structure and ground state.", "r²SCAN+U+rVV10 can choose the wrong magnetic order, or give one to a crystal that really has none."], "caution": "Some of these results are doubtful; see the notes after them.", "values": {"sites": {"Ag1": {"Vzz_1e21_V_per_m2": 5.28, "asymmetry": 0.0}, "Ag2": {"Vzz_1e21_V_per_m2": 1.62, "asymmetry": 0.52}, "Cu": {"Vzz_1e21_V_per_m2": -12.4, "asymmetry": 0.0, "Vzz_axis": "along c", "isotope": "63Cu", "quadrupole_coupling_size_MHz": 66.0, "highest_NQR_line_MHz": 33.0}, "Cl1": {"Vzz_1e21_V_per_m2": 7.73, "asymmetry": 0.91, "isotope": "35Cl", "quadrupole_coupling_size_MHz": 15.3, "highest_NQR_line_MHz": 8.62}, "Cl2": {"Vzz_1e21_V_per_m2": -7.13, "asymmetry": 0.91, "isotope": "35Cl", "quadrupole_coupling_size_MHz": 14.1, "highest_NQR_line_MHz": 7.95}}}, "structure": {"cell": {"a": 8.794, "c": 8.012}, "sites": [["Ag", "2a", 0, 0, 0], ["Ag", "8g", 0.2076, 0.2615, 0.6077], ["Cu", "2c", 0, 0.5, 0.25], ["Cl", "8g", 0.0285, 0.2539, 0.3376], ["Cl", "8g", 0.054, 0.2712, 0.8859]], "relaxed_in": "r²SCAN+U+rVV10 (U = 3 eV on Cu)", "starting_structure": "a calculated one from the Alexandria database"}, "ground_state": {"method": "r²SCAN+U+rVV10", "program": "dft", "energy_above_hull_meV_per_atom": 37, "magnetic_order": "ferromagnetic"}, "notes_on_the_results": {"notes": ["By Löwdin's projections, Cu's d orbitals hold 9.47 electrons, and dxy + dx²−y² − (dxz + dyz)/2 − dz² is −0.49, with z along the axis of Vzz. These counts move charge from anions to cations, so they compare only between sites with like neighbours, and to about 0.03 electron. A positive imbalance makes Vzz more positive, but uneven p orbitals, which aren't counted, often outweigh it.", "At Ag1, Ag2, Cl1 and Cl2, a coarser mesh of k-points may change the gradient by up to a quarter, or by 0.04 × 10²¹ V/m² where it is small.", "Where the asymmetry is near 1, Vzz's sign and axis say little.", "The remaining notes are on the crystal's structure and ground state.", "The electrons with a U may settle in several states, and this is the lowest that a search found in this cell.", "The ground state's Fermi level lies about 0.3 eV below a gap of about 2.2 eV, with 2 holes between them for every 14 atoms.", "The crystal comes out as a metal with its U, which suits insulators: a U favours moments, and an order of charges or orbitals that would open a gap can be missed."]}, "run_times": {"this_property": ["r²SCAN+U+rVV10 single point with electric field gradients, 2 runs (14 atoms, spin-polarised): 79 s (288 k-points) and 2.5 min (9×9×9 k-mesh) on 16 vCPUs (Intel Xeon).", "r²SCAN+U+rVV10 single point (14 atoms, 384 k-points, spin-polarised): 2.1 min on 16 vCPUs (Intel Xeon).", "Together these used 93 vCPU-minutes."]}}